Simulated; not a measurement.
{"property": "core-level binding energies and their shifts (XPS)", "surface": "amorphous HfO₂ with 6.7 OH per nm²", "species": "SiCl4 (silicon tetrachloride), adsorbed whole. 1 of its Cl is bonded to 1 Hf of the surface; its Si is bonded to 2 O of the surface. It accepts 2 hydrogen bonds.", "structure_from": "r²SCAN+rVV10 in our DFT code relaxed it, after a search with a learned potential. It's the lowest structure found in which the adsorbate stays whole, but the search also met a lower product of a reaction. In that functional it lies at -1.48 eV from the clean slab and the free adsorbate.", "series": ["Core levels after adsorption of the chlorosilanes on amorphous HfO₂ with 6.7 OH per nm², changing the number of Cl", "Core levels after adsorption of the methylchlorosilanes on amorphous HfO₂ with 6.7 OH per nm², changing the number of Cl", "Core levels after adsorption of the compounds SiX4 on amorphous HfO₂ with 6.7 OH per nm², changing the ligands", "Core levels after adsorption of the compounds MCl4 on amorphous HfO₂ with 6.7 OH per nm², changing the central atom M", "Core levels after adsorption of SiCl4 on hydroxylated amorphous oxides, changing the oxide", "Core levels after adsorption of SiCl4 on hydroxylated HfO₂, changing its form and face", "Core levels after adsorption of SiCl4 on amorphous HfO₂, changing how the surface is ended"], "slab": "The slab was cut from a glass that the learned potential PET-MAD-S 1.6 quenched from the melt, and that r²SCAN+rVV10 relaxed to zero stress. Its lower part is held, and carries three split water molecules. That potential placed the water, and annealed the slab, and r²SCAN+rVV10 then chose among several forms. Here its cell has 63 O, 28 Hf, 14 H, Si and 4 Cl in all, on 1.19 nm², which makes 0.84 of the added species per nm². This is one patch of 1.2 nm² of one glass, whose sites differ from each other and from other patches'.", "definition": "A binding energy is the energy that takes one electron out of that atom's core shell, with the other electrons relaxed and the nuclei held, as in the main line of an X-ray photoelectron spectrum (XPS). It counts from the clean face's vacuum level, with the substrate's own lines held where they are on the clean face, as spectra are aligned in practice. A measured spectrum counts from the sample's Fermi level, and so lies several eV lower, so it's the distances between the lines here, the substrate's included, that compare with one. A shift is this line less the other, so that a positive one is a higher binding energy. Its initial-state part is the change in the depth of the shell's Kohn–Sham level without a hole, and its final-state part is the rest, which is negative where the hole is better screened. Satellites, multiplets and vibrations are left out.", "method": "Plane-wave PAW DFT in VASP 6.6.1, in r²SCAN, HSE06 and PBEsol, all on that one structure, with a cutoff of 450 eV, real-space projectors, Gaussian smearing of 0.05 eV, the Γ point, and the Coulomb kernel cut off across the vacuum. The PAW files are O, Hf_sv_GW, H, Si_GW and Cl_GW. Each energy is the difference of two self-consistent total energies, with and without the hole (ΔSCF). The hole is spherical and has no spin, and the rest of the core is frozen. The runs have no spin. The electron leaves the slab. Our own classical correction turns the thin slab, with a hole in every cell, into a thick solid with one hole. It treats the hole as a charge in a layered dielectric (after Komsa and Pasquarello, Phys. Rev. Lett. 110, 095505, 2013), whose permittivity is the slab's own answer to a field in r²SCAN. With a hole the bands' fillings are held, with few or no empty bands, so VASP's warnings of too few bands and of their order are expected. The energy is minimised until a step gains under 3 meV, or for at most 16 steps (twice, if those still gain over 30), in PBEsol from the ground state's orbitals, and then in each other functional from the last one's. That aims at the state which grows out of the ground state, though where the hole pulls an empty level down, electrons can drift into it. Charges are Bader's, from critic2, and count the hole's own. They're only a rough guide to a shift, since a hole makes its atom's basin swell, and the border between two atoms of one element moves easily. So a species' gain of Bader electrons overstates what the hole draws from the slab, most of all where its atom is bonded to the surface. A bond here is a distance within about 0.4 Å of the sum of two covalent radii.", "scale": "The calculation gives only differences, so each functional is made to match one measured line of each element, which no shift depends on: Si 2p3/2 at 107.1 eV in SiH4 gas (our estimate from the 107.3 eV that Ozaki et al., 2016 give for Si 2p, which we take for the doublet's centre); Cl 2p3/2 at 207.39 eV in HCl gas (as given by Beach, 1985); Hf 4f7/2 at 14.2 eV from the Fermi level in hafnium (as given by the X-Ray Data Booklet), with HSE06 made to match r²SCAN on HfCl4 gas instead; O 1s at 539.9 eV in H2O gas (as given by Ozaki et al., 2016). ", "known_errors": "Our lab check was on OH, water and small molecules on oxides, half of them on TiO₂. r²SCAN missed 14 measured shifts between two lines of one element in one sample by 0.30 eV on average, or 11% of their mean size (HSE06 by 0.31 eV and PBEsol by 0.29 eV), and by 1.1 at most, and had the right sign in 14 of the 14 of 0.2 eV or more. It missed 4 distances between lines of unlike elements by 0.34 eV on average, or 0.16% (HSE06 by 0.26 eV and PBEsol by 0.53 eV), and by 0.5 at most. That met our own marks. It had no case like this one, with such a species on this sort of substrate, so these values' errors may be larger. A transition metal's own line in a compound is less sure: r²SCAN missed 6 measured shifts of Ti, Cr, Fe and Co between gases by 0.45 eV on average, or 18% (HSE06 by 0.30 eV). The scale of Hf is set in a metallic crystal, and carries over to other materials less well. On such scales r²SCAN's binding energies of gases were off from measurements by -0.1 to +0.1 eV for Sn, -1.2 to -0.3 eV for Ti, -1.1 to -0.3 eV for Cr, +0.3 to +0.4 eV for Fe and +0.2 to +0.9 eV for Co (at most 0.3%), and no other element was tested. A distance between such a line and another element's has that error too, and shifts between like compounds should be surer. On the molecules by which we chose the PAW files, r²SCAN's shifts differed on average from those of all-electron PySCF, whose whole core relaxes, by 0.18 eV for Si (7%; 6 molecules; 0.11 eV in the final-state part alone), 0.09 eV for Cl (3%; 7 molecules; 0.03 eV in the final-state part alone), 0.04 eV for Hf (2%; 3 molecules; 0.25 eV in the final-state part alone) and 0.03 eV for O (2%; 8 molecules; 0.05 eV in the final-state part alone). In tests on a few insulators and semiconductors, a line moved by 0.03 eV on average and 0.16 at most with the holes twice as far apart, at the same coverage (21 holes, in PBEsol); by 0.03 eV on average and 0.10 at most with a thicker slab (9 holes, in PBEsol); by 0.01 eV on average and 0.08 at most with a finer k-mesh (15 holes, in PBEsol); by 0.03 eV on average and 0.13 at most with a cutoff of 600 eV and exact projectors (9 holes, in r²SCAN). Between our thin slabs of one compound, the distance of the substrate's own lines from each other varies by up to about 0.4 eV (0.7 in SrTiO₃). No shift of a surface species from a free molecule was checked against measurements, and such a one also has the error of the face's vacuum level. The lines are for this coverage, and include the field of the species in the other cells. In three PBEsol tests outside metals, a quarter of the coverage moved a line by 0.14 to 0.37 eV, or 14 to 27% of the species' change to the vacuum level. A line also depends on its structure: bonds 0.02 Å shorter moved one molecule's Hf 4f by 0.22 eV.", "substrate": {"about": "Its own lines are of a hole on one atom near the clean slab's middle, which is only 6 Å under its outermost atoms, moved by their initial-state shifts to the mean of that element's atoms there.", "binding_energy_eV": {"Hf 4f7/2": {"r²SCAN": 20.53, "HSE06": 20.5, "PBEsol": 20.19}, "O 1s": {"r²SCAN": 534.35, "HSE06": 534.35, "PBEsol": 534.51}}, "standard_deviation_of_those_atoms'_levels_in_r²SCAN_eV": {"Hf": 0.2, "O": 0.3}, "electronic_permittivity_in_the_slab's_middle_in_r²SCAN": 4.4, "change_of_the_vacuum_level_from_the_clean_face's_in_r²SCAN_eV": 1.4}, "lines": [{"line": "Si 2p3/2", "atom": "Si1", "which_is": "Si in SiCl4, bonded to 4 Cl, and to 2 O of the surface", "atoms_like_it_with_itself": 1, "bond_lengths_ang": {"Cl": [2.14, 2.21, 2.22, 2.32], "surface O": [1.78, 1.81]}, "height_over_the_clean_face's_outermost_heavy_atom_ang": 0.1, "binding_energy_eV": {"r²SCAN": 107.71, "HSE06": 107.83, "PBEsol": 107.44}, "shifts": [{"from": "free SiCl4's Si bonded to 4 Cl", "eV": {"r²SCAN": -2.49, "HSE06": -2.45, "PBEsol": -2.55}, "initial-state_part_in_r²SCAN_eV": -1.24, "final-state_part_in_r²SCAN_eV": -1.25}], "in_r²SCAN": {"bader_charge_without_and_with_the_hole_e": [2.98, 2.43], "species'_gain_of_bader_electrons_with_the_hole": 0.37, "correction_for_the_hole's_images_already_included_eV": 2.94}}, {"line": "Cl 2p3/2", "atom": "Cl2", "which_is": "Cl in SiCl4, bonded to Si, and to Hf of the surface", "atoms_like_it_with_itself": 1, "bond_lengths_ang": {"Si": [2.32], "surface Hf": [2.67]}, "height_over_the_clean_face's_outermost_heavy_atom_ang": -0.6, "binding_energy_eV": {"r²SCAN": 203.11, "HSE06": 203.13, "PBEsol": 203.12}, "shifts": [{"from": "free SiCl4's Cl bonded to Si", "eV": {"r²SCAN": -3.61, "HSE06": -3.6, "PBEsol": -3.58}, "initial-state_part_in_r²SCAN_eV": -2.1, "final-state_part_in_r²SCAN_eV": -1.51}], "in_r²SCAN": {"bader_charge_without_and_with_the_hole_e": [-0.72, 0.0], "species'_gain_of_bader_electrons_with_the_hole": 0.17, "correction_for_the_hole's_images_already_included_eV": 2.82}}, {"line": "Cl 2p3/2", "atom": "Cl3", "which_is": "Cl in SiCl4, bonded to Si", "atoms_like_it_with_itself": 3, "bond_lengths_ang": {"Si": [2.22]}, "hydrogen_bonds": ["accepted from O, 2.18 Å from the H"], "height_over_the_clean_face's_outermost_heavy_atom_ang": 0.3, "binding_energy_eV": {"r²SCAN": 202.93, "HSE06": 202.93, "PBEsol": 202.95}, "shifts": [{"from": "free SiCl4's Cl bonded to Si", "eV": {"r²SCAN": -3.79, "HSE06": -3.79, "PBEsol": -3.75}, "initial-state_part_in_r²SCAN_eV": -2.42, "final-state_part_in_r²SCAN_eV": -1.37}], "in_r²SCAN": {"bader_charge_without_and_with_the_hole_e": [-0.74, 0.01], "species'_gain_of_bader_electrons_with_the_hole": 0.15, "range_of_the_like_atoms'_initial-state_shifts_from_this_one_eV": [-0.08, 0.17], "correction_for_the_hole's_images_already_included_eV": 2.94}}, {"line": "Hf 4f7/2", "atom": "Hf4", "which_is": "surface Hf bonded to 6 O, and to Cl of the species", "atoms_like_it_with_itself": 1, "bond_lengths_ang": {"O": [2.05, 2.06, 2.11, 2.19, 2.2, 2.21], "species Cl": [2.67]}, "height_over_the_clean_face's_outermost_heavy_atom_ang": -3.1, "binding_energy_eV": {"r²SCAN": 21.09, "HSE06": 21.1, "PBEsol": 20.69}, "shifts": [{"from": "the substrate's own line", "eV": {"r²SCAN": 0.56, "HSE06": 0.6, "PBEsol": 0.51}, "initial-state_part_in_r²SCAN_eV": 0.53, "final-state_part_in_r²SCAN_eV": 0.03}], "in_r²SCAN": {"bader_charge_without_and_with_the_hole_e": [2.65, 2.78], "correction_for_the_hole's_images_already_included_eV": 2.53}}, {"line": "O 1s", "atom": "O5", "which_is": "surface O bonded to H and Hf, and to Si of the species", "atoms_like_it_with_itself": 2, "bond_lengths_ang": {"H": [0.97], "Hf": [2.19], "species Si": [1.81]}, "height_over_the_clean_face's_outermost_heavy_atom_ang": -0.1, "binding_energy_eV": {"r²SCAN": 537.02, "HSE06": 537.03, "PBEsol": 536.98}, "shifts": [{"from": "the substrate's own line", "eV": {"r²SCAN": 2.68, "HSE06": 2.68, "PBEsol": 2.47}, "initial-state_part_in_r²SCAN_eV": 1.36, "final-state_part_in_r²SCAN_eV": 1.32}], "in_r²SCAN": {"bader_charge_without_and_with_the_hole_e": [-1.43, -0.91], "range_of_the_like_atoms'_initial-state_shifts_from_this_one_eV": [0.0, 0.11], "correction_for_the_hole's_images_already_included_eV": 2.88}}], "agreement_of_the_functionals": {"shifts_whose_sign_they_agree_on": 5, "shifts_whose_sign_they_disagree_on": 0, "their_mean_span": "0.10 eV, or 4% of the shifts' mean size"}, "clean_face's_top_atoms'_binding_energies_in_r²SCAN_eV": ["O bonded to H and 2 Hf, 2.6 Å deep: 535.39", "O bonded to H and 2 Hf, 1.3 Å deep: 536.52", "Hf bonded to 6 O, 3.3 Å deep: 20.79", "O bonded to H and Hf, 1.5 Å deep: 535.20", "Hf bonded to 7 O, 3.3 Å deep: 20.74", "O bonded to 3 Hf, 3.4 Å deep: 534.43", "O bonded to 4 Hf, 3.5 Å deep: 533.94", "O bonded to 4 Hf, 3.2 Å deep: 534.44"], "structure": {"about": "In Å, with z along the outward normal. The atoms with lines are numbered, and the rest of the species and the slab's nearest atoms follow.", "cell_ang": [[11.045, 0.0, 0.0], [-0.301, 10.819, 0.0], [0.0, 0.0, 25.0]], "atoms": ["Si1 0.00 0.00 0.00", "Cl2 1.79 -1.32 -0.66", "Cl3 1.37 1.73 0.23", "Hf4 1.26 -0.60 -3.18", "O5 -1.02 -1.47 -0.23", "Cl -1.78 1.26 0.38", "Cl 0.27 -0.58 2.05", "H -1.01 -1.91 0.63", "O -0.12 0.36 -1.74", "O 3.29 -0.39 -3.06", "O 0.59 -0.39 -5.11", "O -0.33 -1.95 -2.85", "H -2.99 -0.14 -0.74", "H 0.24 3.15 -1.00", "Hf -2.03 -2.46 -1.91", "O 2.09 -2.52 -3.82", "O 1.68 1.50 -3.68", "H -0.45 1.25 -1.89", "H -0.41 -2.38 -3.79", "O -3.26 -0.76 -1.44", "H -0.25 -4.11 -0.58", "O -1.08 -4.25 -1.05", "H -3.51 3.34 -1.07", "O 0.08 3.69 -1.79", "Hf 4.04 -2.08 -4.04", "Hf 1.18 1.45 -5.83", "Hf 3.96 1.38 -3.84", "O -0.42 -2.98 -5.04", "O -3.07 3.50 -1.91", "O 3.20 0.89 -5.79"]}, "run_times": ["the ground state of a slab in VASP, in PBEsol and then r²SCAN and then HSE06, with its answer to a field (110 atoms): 2,293 s on 16 vCPUs (AMD EPYC).", "a core hole of a slab in VASP, in PBEsol and then r²SCAN and then HSE06, 5 runs (110 atoms): 1,334 to 2,141 s each on 16 vCPUs (AMD EPYC)."]}